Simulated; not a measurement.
{"formula": "Hf3TiO8", "space_group": "I-42m", "property": "dielectric response", "method": {"name": "r²SCAN perturbation theory, at 0 K", "program": "dft", "known_error": "In our tests against measurements, in r²SCAN, electronic permittivities under 5, in transition metals' compounds, were typically 10% off (4 crystals), and static ones over 40 were from 6 to 130% too high, the largest worst (8, mostly measured at room temperature)."}, "notes": ["The indices and the reflectance, at normal incidence, hold well below the gap and above the vibrations, and the polarisability is by Clausius and Mossotti's relation. A single permittivity is a mean over directions, and the single index and the reflectance follow from the mean electronic permittivity. The principal indices are listed lowest first, and the birefringence is their spread.", "Tensors have x along a and y in the plane of a and b, and a Born tensor is that of the atom at its site's listed position, with a row for each direction of the field. An element's sites are numbered in the structure's order.", "The listed frequencies are harmonic, at Γ and transverse, with each degenerate set given once. Stability away from Γ wasn't calculated.", "The values leave out spin–orbit coupling.", "The remaining notes are on the crystal's structure and ground state.", "In a wide-gap oxide of Ti, V, Nb, Ta, Mo or W, the gap in r²SCAN is typically 0 to 15% below the measured edge of absorption, by our tests."], "caution": "Some of these results are doubtful; see the notes after them.", "structure": {"cell": {"a": 5.012, "c": 10.408}, "sites": [["Hf", "2a", 0, 0, 0], ["Hf", "4d", 0, 0.5, 0.25], ["Ti", "2b", 0, 0, 0.5], ["O", "8i", 0.208, 0.208, 0.1572], ["O", "8i", 0.2238, 0.2238, 0.4084]], "relaxed_in": "r²SCAN", "starting_structure": "an ordered model of a disordered alloy, made by putting other elements into a structure from the Materials Project or the Crystallography Open Database and relaxing it with the learned potential PET-OMat"}, "values": {"static_permittivity": 42.9, "electronic_permittivity": 5.0, "ionic_permittivity": 37.9, "refractive_index": 2.24, "principal_refractive_indices": [2.147, 2.278, 2.278], "birefringence": 0.13, "reflectance_below_the_gap": 0.146, "electronic_polarisability_Å3_per_formula_unit": 17.8, "static_permittivity_tensor": [[55.8, 0, 0], [0, 55.8, 0], [0, 0, 17.0]], "electronic_permittivity_tensor": [[5.19, 0, 0], [0, 5.19, 0], [0, 0, 4.61]], "born_charges_e": [{"site": "Hf1", "mean": 5.46, "tensor": [[5.64, 0, 0], [0, 5.64, 0], [0, 0, 5.11]]}, {"site": "Hf2", "mean": 5.35, "tensor": [[5.61, 0.32, 0], [-0.32, 5.61, 0], [0, 0, 4.84]]}, {"site": "Ti", "mean": 4.85, "tensor": [[5.26, 0, 0], [0, 5.26, 0], [0, 0, 4.04]]}, {"site": "O1", "mean": -2.66, "tensor": [[-2.78, 0.82, -0.31], [0.82, -2.78, -0.31], [-0.35, -0.35, -2.43]]}, {"site": "O2", "mean": -2.59, "tensor": [[-2.75, -0.89, 0.39], [-0.89, -2.75, 0.39], [0.36, 0.36, -2.28]]}], "infrared_active_frequencies_cm-1": [81, 141, 145, 183, 203, 240, 253, 392, 429, 467, 500, 538, 545, 689, 704], "permittivity_that_each_adds": [21.0, 7.33, 0.04, 0.0, 0.56, 1.39, 2.27, 1.31, 0.12, 1.14, 0.13, 2.39, 0.08, 0.04, 0.06], "other_optical_frequencies_cm-1": [64, 157, 293, 313, 318, 624, 661, 727, 755], "highest_polar_longitudinal_frequency_cm-1": 792}, "ground_state": {"method": "r²SCAN", "program": "dft", "energy_above_hull_meV_per_atom": 35, "magnetic_order": "none"}, "notes_on_the_results": {"notes": ["Of the 37.9 that the ions add to the mean permittivity, 21.0 comes from the vibration at 81 cm⁻¹ (kinetic energy 54% O and 46% Hf) and 7.33 from that at 141 cm⁻¹ (50% Hf, 38% O and 12% Ti). The polar vibrations' mean frequency, weighted by what each adds and taken over inverse squares, is 102 cm⁻¹.", "The lowest optical vibration's kinetic energy is 86% Hf and 14% O, and the highest one's 100% O.", "In this method a strain lowers the structure's energy, so it is mechanically unstable, and these values are for it undistorted."]}, "run_times": {"this_property": ["r²SCAN DFPT Γ-point phonons, permittivity and Born charges with their ground state (12 atoms, 75 k-points, 75-point k-mesh for the density and further k-points of its own for the field's response): 20 s on 16 vCPUs (AMD EPYC).", "r²SCAN DFPT Γ-point phonons with their ground state (12 atoms, 288 k-points): 49 s on 16 vCPUs (AMD EPYC).", "Together these used 18 vCPU-minutes."]}}